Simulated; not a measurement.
{"material": "amorphous Ga₀.₇Y₀.₃O₁.₅ on GaAs", "family": "amorphous insulators on silicon, germanium and other cubic channels", "design": {"channel": "GaAs", "host": "Ga", "guest": "Y", "share": 0.3, "nitrogen": 0}, "what": "band alignment of amorphous Ga₀.₇Y₀.₃O₁.₅ and GaAs(001), as the mean of 10 stacks", "method": "A stack is periodic, with two abrupt interfaces on GaAs(001), and has no native oxide, interlayer, hydrogen or fixed charge. Both of the channel's faces end in Ga. The insulator has just enough extra anions to take the electrons of the faces' cut bonds. The insulator was melted and quenched between the faces by the learned potential PET-MAD, with every mass set to 25 u, under restraints that keep the channel whole, its back bonds free of anions, the anions apart and the film unpolarised. Then r²SCAN relaxed it for up to about eight steps at one k-point, with the channel's inner planes held, and lined up the two sides by the potentials at their atoms. The insulator's edges are medians over 6 cells of the glass alone, which PET-MAD quenched and r²SCAN relaxed. They are from PBE0 with 1/ε∞ of exact exchange, in one snapshot of PET-MAD's zero-point and 300 K vibrations. The channel's edges are HSE06's at r²SCAN's lattice, with the valence edge raised as spin–orbit coupling raises r²SCAN's. The code is our DFT code, but for the channel's lattice and spin–orbit shift and the glass's ε∞, which are VASP's. The optical permittivity is from r²SCAN in VASP.", "check_against_measurements": {"summary": "This method failed its check, against internal photoemission from one group on 12 channels and photoemission from seven groups on silicon. Between channels, a change in the insulator's conduction edge over the channel's valence edge was 0.68 eV off (root mean square), where 0.5 was allowed and predicting no change gives 0.70. A change of insulator was 0.69 eV off for electrons, against 0.64, and 0.87 for holes, against 0.92. Without silica, both were about twice as far off as predicting no change. Against internal photoemission, the conduction edges of insulators other than silica lay 0.5 eV too low on silicon, on average, and 0.5 eV too high on germanium. Barriers for holes were 0.7 eV too high on average, and Al₂O₃'s and HfO₂'s on silicon 0.9 to 2.3 eV too high. Nine of the alloy channels weren't compared, SiGe among them. The channel's gap, which the barrier for electrons subtracts, is unchecked, as are the density, the permittivity and the bonds.", "properties": {}}, "caveats": ["The potential feels no long-range field, and it sets where the ions near the interface end up, and so the interface's dipole. Melting eight pairs again in r²SCAN moved their mean barriers by up to 0.7 eV, and the standard errors leave that out.", "A stack has a gap if r²SCAN gives it over 0.3 eV at its one k-point. The others are averaged in, and the mean is unsound if they are the majority.", "By our own rule, a cell is partly crystallised if its cations' strongest Bragg peak is over half a perfect crystal's. Glassy ones have 0.15 to 0.4 of it, and some lie between.", "The hybrid's gaps of these glasses can miss those of real films by about 2 eV either way. Silica's is 9.9 eV against a measured 8.9 (Afanas'ev and Stesmans, 2000)."], "percent_of_stacks_with_a_gap": 100.0, "channel_gap_ev": 1.231, "values": {"electron_barrier_ev": 0.783, "hole_barrier_ev": 3.196, "insulator_gap_ev": 5.211, "density_g_cm3": 4.977, "optical_permittivity": 3.458}, "standard_errors_of_sampling": {"electron_barrier_ev": 0.105, "hole_barrier_ev": 0.105, "insulator_gap_ev": 0.056, "density_g_cm3": 0.04, "optical_permittivity": 0.024}, "standard_deviation_between_stacks_ev": 0.31, "with_the_glass_edges_from": {"r2scan": {"electron_barrier_ev": 0.125, "hole_barrier_ev": 1.891}, "hse06": {"electron_barrier_ev": 0.449, "hole_barrier_ev": 2.66}, "dielectric_dependent_pbe0_at_rest": {"electron_barrier_ev": 0.91, "hole_barrier_ev": 3.328}}, "partly_crystallised_but_counted_with_the_rest": {"stacks": "0 of 10", "cells_of_the_glass": "0 of 6"}, "definitions": "The barrier for holes is the channel's valence edge less the insulator's, and that for electrons is the insulator's conduction edge less the channel's. By our own rule, the glass's valence edge passes over one filled level for every 20 anions, which in oxides usually puts it 0.2 to 0.7 eV under the highest, and with nitrogen can put it further. Its conduction edge passes over up to as many empty levels that are spread over fewer than ten atoms.", "run_times": ["r²SCAN and HSE06 on the channel's crystal in our DFT code (8 atoms): 46 s on 16 vCPUs (Intel Xeon).", "melt, quench and vibrations of the glass with PET-MAD, 6 runs (115 atoms): 2,493 to 2,581 s each on 4 vCPUs (AMD EPYC).", "r²SCAN relaxation of the glass in our DFT code, 6 runs (115 atoms): 159 to 598 s each on 16 vCPUs (AMD EPYC, Intel Xeon).", "levels of the glass in our DFT code, once with HSE06 and twice with dielectric-dependent PBE0, 6 runs (115 atoms): 374 to 650 s each on 16 vCPUs (AMD EPYC).", "melt and quench of the insulator on the channel with PET-MAD, 10 runs (250 atoms): 630 to 1,805 s each on 16 vCPUs (AMD EPYC, Intel Xeon).", "r²SCAN relaxation of the stack in our DFT code, 10 runs (250 atoms): 332 to 752 s each on 16 vCPUs (AMD EPYC, Intel Xeon)."]}